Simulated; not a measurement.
{"series": "Responses to fields and strains: Hf0.25Zr0.75O2 with 2n La on cation sites and n anion vacancies, in a cell of 32 formula units, stress-free", "what_changes": "the number n", "about": "These values are gathered from the members' own records, and the series may have further members that aren't given here. A pair of members is compared in the methods that have both. The methods disagree on it if two put it in opposite orders, each by more than any stated margin, and it's otherwise too close to tell if one is within that margin. Signs are counted likewise. A percentage is null where the mean size is within the margin. Agreement between methods doesn't show that they're right.", "quantities": [{"quantity": "the polar phase's mean static permittivity", "methods_and_checks": ["DFT, for one domain at 0 K, from structures that the learned potential PET-MAD proposed. Each functional has its own relaxations. Against measurements, the static permittivity of stress-free cells in r²SCAN+rVV10 had errors of −31 to +145% (8 values) in HfO2 and its alloys and −11 to +27% (6 values) in ZrO2 and its alloys."], "members": [{"member": "n = 0 (Zr24Hf8O64)", "r²SCAN+rVV10": 23.9, "r²SCAN": 24.7, "PBEsol": 25.3, "LDA": 23.6, "HSE06": 23.7}, {"member": "n = 1 (Zr23Hf7La2O63)", "r²SCAN+rVV10": 25.1, "r²SCAN": 26.0, "PBEsol": 26.4, "LDA": 24.7, "HSE06": 25.1}, {"member": "n = 2 (Zr21Hf7La4O62)", "note": "In every method the polar cell lies 38 to 41% of the way from the pure phase to the tetragonal phase, so its piezoelectric constants can be far from an undistorted one's.", "r²SCAN+rVV10": 28.4, "r²SCAN": 29.4, "PBEsol": 30.1, "LDA": 29.6, "HSE06": 28.4}], "agreement": {"margin": 0.3, "all methods": {"on_each_member's_sign": {"agree": 3, "disagree": 0}, "on_each_pair's_order": {"agree": 3, "disagree": 0}}, "r²SCAN against r²SCAN+rVV10": {"on_each_member's_sign": {"agree": 3, "disagree": 0}, "on_each_pair's_order": {"agree": 3, "disagree": 0}, "mean_difference": 0.9, "mean_absolute_difference_as_percent_of_the_mean_size": 3.5, "mean_absolute_difference_in_changes_between_members_as_percent_of_their_mean_size": 4.4}, "PBEsol against r²SCAN+rVV10": {"on_each_member's_sign": {"agree": 3, "disagree": 0}, "on_each_pair's_order": {"agree": 3, "disagree": 0}, "mean_difference": 1.47, "mean_absolute_difference_as_percent_of_the_mean_size": 5.7, "mean_absolute_difference_in_changes_between_members_as_percent_of_their_mean_size": 8.9}, "LDA against r²SCAN+rVV10": {"on_each_member's_sign": {"agree": 3, "disagree": 0}, "on_each_pair's_order": {"agree": 3, "disagree": 0}, "mean_difference": 0.167, "mean_absolute_difference_as_percent_of_the_mean_size": 2.5, "mean_absolute_difference_in_changes_between_members_as_percent_of_their_mean_size": 35.6}, "HSE06 against r²SCAN+rVV10": {"on_each_member's_sign": {"agree": 3, "disagree": 0}, "on_each_pair's_order": {"agree": 3, "disagree": 0}, "mean_difference": -0.0667, "mean_absolute_difference_as_percent_of_the_mean_size": 0.3, "mean_absolute_difference_in_changes_between_members_as_percent_of_their_mean_size": 4.4}}}, {"quantity": "the polar phase's e33, in C/m²", "methods_and_checks": ["DFT, for one domain at 0 K, from structures that the learned potential PET-MAD proposed. Each functional has its own relaxations. Signs are for an axis along the polarisation, as counted from the fluorite structure. This quantity wasn't checked against measurements in HfO2 or ZrO2."], "members": [{"member": "n = 0 (Zr24Hf8O64)", "r²SCAN+rVV10": -1.59, "r²SCAN": -1.43, "PBEsol": -1.5, "LDA": -1.69, "HSE06": -1.38}, {"member": "n = 1 (Zr23Hf7La2O63)", "r²SCAN+rVV10": -1.62, "r²SCAN": -1.45, "LDA": -1.76, "HSE06": -1.39}, {"member": "n = 2 (Zr21Hf7La4O62)", "note": "In every method the polar cell lies 38 to 41% of the way from the pure phase to the tetragonal phase, so its piezoelectric constants can be far from an undistorted one's.", "PBEsol": -0.36, "LDA": -0.4, "HSE06": -0.58}]}, {"quantity": "the polar phase's d33 with its plane clamped, in pm/V", "methods_and_checks": ["DFT, for one domain at 0 K, from structures that the learned potential PET-MAD proposed. Each functional has its own relaxations. Signs are for an axis along the polarisation, as counted from the fluorite structure. This quantity wasn't checked against measurements in HfO2 or ZrO2."], "members": [{"member": "n = 0 (Zr24Hf8O64)", "r²SCAN+rVV10": -4.15, "r²SCAN": -3.69, "PBEsol": -4.05, "LDA": -4.45, "HSE06": -3.43}, {"member": "n = 1 (Zr23Hf7La2O63)", "r²SCAN+rVV10": -4.69, "r²SCAN": -4.15, "PBEsol": -4.56, "LDA": -5.08, "HSE06": -3.82}, {"member": "n = 2 (Zr21Hf7La4O62)", "note": "In every method the polar cell lies 38 to 41% of the way from the pure phase to the tetragonal phase, so its piezoelectric constants can be far from an undistorted one's.", "r²SCAN": -1.56, "PBEsol": -1.02, "LDA": -1.04, "HSE06": -1.62}]}, {"quantity": "the tetragonal phase's mean static permittivity", "methods_and_checks": ["DFT, for one domain at 0 K, from structures that the learned potential PET-MAD proposed. Each functional has its own relaxations. Against measurements, the static permittivity of stress-free cells in r²SCAN+rVV10 had errors of −31 to +145% (8 values) in HfO2 and its alloys and −11 to +27% (6 values) in ZrO2 and its alloys."], "members": [{"member": "n = 0 (Zr24Hf8O64)", "r²SCAN+rVV10": 53.5, "r²SCAN": 65.2, "PBEsol": 56.6, "LDA": 42.8, "HSE06": 56.9}, {"member": "n = 1 (Zr23Hf7La2O63)", "note": "In r²SCAN the tetragonal cell has distorted with the cell's own period, and only 50% of the Hf and Zr that could have eight bonds keep them. That can halve its permittivity. The other methods are in a less distorted form.", "r²SCAN+rVV10": 69.1, "r²SCAN": 55.8, "PBEsol": 66.9, "LDA": 45.0}, {"member": "n = 2 (Zr21Hf7La4O62)", "note": "In every method the tetragonal cell has distorted with the cell's own period, and only 43 to 52% of the Hf and Zr that could have eight bonds keep them. That can halve its permittivity.", "r²SCAN+rVV10": 32.5, "r²SCAN": 35.7, "PBEsol": 36.2, "LDA": 32.9, "HSE06": 40.7}], "agreement": {"margin": 0.5, "all methods": {"on_each_member's_sign": {"agree": 3, "disagree": 0}, "on_each_pair's_order": {"agree": 2, "disagree": 1}}, "r²SCAN against r²SCAN+rVV10": {"on_each_member's_sign": {"agree": 3, "disagree": 0}, "on_each_pair's_order": {"agree": 2, "disagree": 1}, "mean_difference": 0.533, "mean_absolute_difference_as_percent_of_the_mean_size": 18.2, "mean_absolute_difference_in_changes_between_members_as_percent_of_their_mean_size": 68.3}, "PBEsol against r²SCAN+rVV10": {"on_each_member's_sign": {"agree": 3, "disagree": 0}, "on_each_pair's_order": {"agree": 3, "disagree": 0}, "mean_absolute_difference_as_percent_of_the_mean_size": 5.8, "mean_absolute_difference_in_changes_between_members_as_percent_of_their_mean_size": 16.1}, "LDA against r²SCAN+rVV10": {"on_each_member's_sign": {"agree": 3, "disagree": 0}, "on_each_pair's_order": {"agree": 3, "disagree": 0}, "mean_difference": -11.5, "mean_absolute_difference_as_percent_of_the_mean_size": 22.7, "mean_absolute_difference_in_changes_between_members_as_percent_of_their_mean_size": 66.9}, "HSE06 against r²SCAN+rVV10": {"on_each_member's_sign": {"agree": 2, "disagree": 0}, "on_each_pair's_order": {"agree": 1, "disagree": 0}, "mean_difference": 5.8, "mean_absolute_difference_as_percent_of_the_mean_size": 13.5, "mean_absolute_difference_in_changes_between_members_as_percent_of_their_mean_size": 22.9}}}, {"quantity": "the monoclinic phase's mean static permittivity", "methods_and_checks": ["DFT, for one domain at 0 K, from structures that the learned potential PET-MAD proposed. Each functional has its own relaxations. Against measurements, the static permittivity of stress-free cells in r²SCAN+rVV10 had errors of −31 to +145% (8 values) in HfO2 and its alloys and −11 to +27% (6 values) in ZrO2 and its alloys."], "members": [{"member": "n = 0 (Zr24Hf8O64)", "r²SCAN+rVV10": 19.1, "r²SCAN": 19.5, "PBEsol": 20.0, "LDA": 19.0, "HSE06": 18.7}, {"member": "n = 1 (Zr23Hf7La2O63)", "r²SCAN+rVV10": 20.0, "r²SCAN": 20.5, "PBEsol": 20.9, "LDA": 19.7, "HSE06": 19.7}, {"member": "n = 2 (Zr21Hf7La4O62)", "r²SCAN+rVV10": 20.3, "r²SCAN": 20.8, "PBEsol": 21.1, "LDA": 19.9, "HSE06": 20.1}], "agreement": {"margin": 0.2, "all methods": {"on_each_member's_sign": {"agree": 3, "disagree": 0}, "on_each_pair's_order": {"agree": 2, "disagree": 0, "too_close_to_tell": 1}}, "r²SCAN against r²SCAN+rVV10": {"on_each_member's_sign": {"agree": 3, "disagree": 0}, "on_each_pair's_order": {"agree": 3, "disagree": 0}, "mean_difference": 0.467, "mean_absolute_difference_as_percent_of_the_mean_size": 2.4, "mean_absolute_difference_in_changes_between_members_as_percent_of_their_mean_size": 8.3}, "PBEsol against r²SCAN+rVV10": {"on_each_member's_sign": {"agree": 3, "disagree": 0}, "on_each_pair's_order": {"agree": 2, "disagree": 0, "too_close_to_tell": 1}, "mean_difference": 0.867, "mean_absolute_difference_as_percent_of_the_mean_size": 4.4, "mean_absolute_difference_in_changes_between_members_as_percent_of_their_mean_size": 8.3}, "LDA against r²SCAN+rVV10": {"on_each_member's_sign": {"agree": 3, "disagree": 0}, "on_each_pair's_order": {"agree": 2, "disagree": 0, "too_close_to_tell": 1}, "mean_difference": -0.267, "mean_absolute_difference_as_percent_of_the_mean_size": 1.3, "mean_absolute_difference_in_changes_between_members_as_percent_of_their_mean_size": 25.0}, "HSE06 against r²SCAN+rVV10": {"on_each_member's_sign": {"agree": 3, "disagree": 0}, "on_each_pair's_order": {"agree": 3, "disagree": 0}, "mean_difference": -0.3, "mean_absolute_difference_as_percent_of_the_mean_size": 1.5, "mean_absolute_difference_in_changes_between_members_as_percent_of_their_mean_size": 16.7}}}]}